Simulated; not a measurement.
{"formula": "Cs2Ba3Cu2Sb2S10", "space_group": "C2/m", "property": "lattice thermal conductivity", "of": {"temperature_K": 600}, "method": {"name": "the phonons' Boltzmann equation with three-phonon, four-phonon and isotope scattering, and wave-like tunnelling between branches, on forces from r²SCAN+rVV10", "program": "The DFT code, phono3py 4.13 and FourPhonon 1.3, with our own scripts for the force constants", "known_error": "In our tests near 300 K, some in PBEsol, crystals that were too anharmonic for this method or had imaginary modes came out at 0.3 to 4 times the measured value."}, "notes": ["The crystal is taken as perfectly ordered, and any mixing of its elements on one kind of site, as in a solid solution, would usually lower the conductivity, and greatly if their masses differ widely.", "An element's sites are numbered in the order in which the structure lists them.", "Wavevectors q are in the reciprocal axes of the conventional cell.", "The values leave out spin–orbit coupling.", "The remaining notes are on the crystal's structure and ground state.", "r²SCAN+rVV10 puts Cu's and Ag's filled d levels too high, so such a compound's gap is typically 0.6 to 1.1 eV too narrow, and can close."], "caution": "Some of these results are doubtful; see the notes after them.", "values": {"conductivity_W_per_m_K": null}, "structure": {"cell": {"a": 16.109, "b": 7.41, "c": 9.362, "beta": 116.67}, "sites": [["Cs", "4i", 0.2888, 0, 0.0665], ["Ba", "2a", 0, 0, 0], ["Ba", "4i", 0.1655, 0, 0.5117], ["Cu", "4h", 0, 0.2923, 0.5], ["Sb", "4i", 0.4336, 0, 0.7772], ["S", "4i", 0.3844, 0, 0.4906], ["S", "8j", 0.063, 0.1448, 0.7359], ["S", "8j", 0.1677, 0.2554, 0.2267]], "relaxed_in": "r²SCAN+rVV10", "starting_structure": "a calculated one from the Open Quantum Materials Database"}, "ground_state": {"method": "r²SCAN+rVV10", "program": "dft", "energy_above_hull_meV_per_atom": 0, "magnetic_order": "none"}, "notes_on_the_results": {"notes": ["The conductivity isn't settled, since in displacements as large as thermal motion's at 600 K the cubic forces are 32.3% of the harmonic ones, and we trust force constants of the lattice at rest only up to 30%. The fitted force constants give no imaginary phonon.", "Its phonons' widths are on average 25.8% of their frequencies, counting none as over 100%, where we trust this perturbation theory only up to 8%. Without four-phonon scattering, whose calculated rates are unsure once they are so high, the mean width would be 8.9%. The solution itself came to 0.36 W/(m K), as a mean over directions. That and the figures below may be far off, and count as no values. In our tests, crystals that were too anharmonic mostly came out at 0.4 to 0.9 times their measured conductivities, but CuI at 4 times. The force constants were fitted to the forces in 74 randomly displaced supercells, with Born charges found by perturbation theory with r²SCAN.", "By direction, the solution came to 0.33 W/(m K) along a, 0.42 along b and 0.36 along c, and its principal values are 0.28, 0.37 and 0.42. The lowest lies 19° from the normal to b and c.", "The heat capacity is 1.55 MJ/(m³ K). In displacements as large as classical thermal motion's, the cubic forces are 32% of the harmonic ones. The strongest bonds set that figure, which says little of a loosely held atom. Over all the modes, most of which carry little heat, the phonons' widths are on average 25.8% of their frequencies, and would be 8.9% without four-phonon scattering. Four-phonon collisions make 37% of the scattering of those that carry the heat.", "Half of the heat is carried by phonons below 25 cm⁻¹, and nine tenths below 74, in a spectrum that reaches 426 and whose widest gap runs from 358 to 419. Half is carried by free paths of over 7.2 nm, in modes that hold 0.27% of the heat capacity. Half is carried by phonons that are faster than 1.9 km/s, and half by those that live longer than 3.4 ps. These medians follow whichever modes still carry the heat, so more scattering can raise them.", "By frequency, in steps of 20 cm⁻¹ from zero, the shares of the heat are 32, 48, 8, 4, 2, 1, 1, 1 and 1%, with 4% above 180. By branch, counted from the lowest at each wavevector, the first 6 carry 18, 35, 28, 2, 1 and 1%, and the other 51 together 14%.", "These are the 8 modes with the largest shares of the heat on this mesh of 378 wavevectors, each with its number of equivalent wavevectors, its frequency, speed and lifetime, and their joint share: branch 3 at q = (0, 0, 1/7), ×2, 21 cm⁻¹, 3.7 km/s, 8.6 ps, 5.9%; branch 3 at q = (1/3, 0, −1/7), ×2, 26 cm⁻¹, 3.5 km/s, 6.0 ps, 4.7%; branch 3 at q = (0, 1/9, 0), ×2, 18 cm⁻¹, 3.4 km/s, 8.5 ps, 4.3%; branch 2 at q = (0, 1/9, 0), ×2, 11 cm⁻¹, 2.2 km/s, 19 ps, 4.1%; branch 3 at q = (0, 1/9, 1/7), ×4, 28 cm⁻¹, 3.5 km/s, 3.4 ps, 3.7%; branch 3 at q = (1/3, 0, 0), ×2, 25 cm⁻¹, 3.1 km/s, 4.8 ps, 2.9%; branch 2 at q = (0, 0, 1/7), ×2, 13 cm⁻¹, 2.2 km/s, 10 ps, 2.5%; branch 2 at q = (0, 1/9, 1/7), ×4, 15 cm⁻¹, 1.9 km/s, 7.5 ps, 2.3%. The modes nearest Γ also stand for the longer waves that the mesh misses, so their shares, and those of the lowest frequencies, depend on the mesh. The four-phonon rates are sampled at random, so the lifetime and share of a mode that is scattered mostly that way can be far off.", "It would be 37% higher without four-phonon scattering, the same with one isotope of each element, and the same by relaxation times. Tunnelling between modes gives 59% of it, or 0.21 W/(m K), which is left out of the shares of the heat above. Our own correction for the longest sound waves, which phono3py's mesh samples poorly, gives 8% of the conductivity. In grains of 100 nm, whose walls scatter every phonon, it is 0.34 W/(m K), or 94% as much. That includes 0.21 W/(m K) of tunnelling, which was calculated again with the walls' scattering added to the modes' widths. Of the heat in those grains, tunnelling aside, half is carried below 26 cm⁻¹ and nine tenths below 83, and the lowest three branches carry 79%. With tunnelling, the conductivity within such a grain is 0.31 W/(m K) along a, 0.40 along b and 0.34 along c. Tunnelling isn't calculated again for the mean values without four-phonon scattering and with one isotope of each element, but is held at 0.21 W/(m K).", "By the fitted force constants, the lowest optical mode at Γ is 44 cm⁻¹, with 64% of its kinetic energy on Ba (64% on Ba2), 19% on Cu and 12% on S; and the lowest mode of the waves that double the cell, at q = (1, 0, 1/2), is 26 cm⁻¹, moving the atoms mostly along b, with 78% of its kinetic energy on Ba (72% on Ba2), 11% on S and 11% on Cu. Under 40 cm⁻¹ the fit can be off by tens of cm⁻¹, and can hide a weak instability. A mode can be low because its atoms are heavy, so these shares needn't show which atom is held most loosely.", "At 600 K its phonons are strongly damped. Heat then also shifts their frequencies, which is left out, and can change the value by a third or more.", "A separate calculation of its harmonic spectrum, by frozen waves, found no imaginary mode at its own wavevectors."]}, "run_times": {"this_property": ["Drawing of randomly displaced supercells: 2 s on 4 vCPUs (AMD EPYC).", "r²SCAN+rVV10 single point, 78 runs: from 11 s (57 atoms, 4 k-points) to 48 s (95 atoms, 9 k-points) on 16 vCPUs, summing to 30 min.", "r²SCAN DFPT permittivity and Born charges with their ground state (19 atoms, 36 k-points, further k-points of its own for the field's response): 53 s on 16 vCPUs (AMD EPYC).", "phono3py and FourPhonon, phonon Boltzmann transport with three-phonon scattering and randomly sampled four-phonon processes, after a fit of force constants to given forces (19 atoms, 378 three-phonon q-points): 9.9 min on 16 vCPUs (AMD EPYC).", "Together these used 11 vCPU-hours."]}}